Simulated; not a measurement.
{"formula": "Sr2MnCrCmO7", "space_group": "I4mm", "property": "band gap", "method": {"name": "HSE06, without phonons or spin–orbit coupling", "program": "dft", "known_error": "In our tests HSE06 left no gap in two magnets that are measured to have one of about 1 eV or more."}, "notes": ["The calculation keeps the crystal's symmetry, so it could miss a gap that needs orbitals or charges to order, or atoms to pair.", "The remaining notes are on the crystal's structure and ground state.", "Nearly all the compounds of Cm from which the hull is built are copies of like elements' compounds, so a missing competing phase is likelier than usual.", "r²SCAN+U can choose the wrong magnetic order, or give one to a crystal that really has none."], "caution": "The crystal's structure or ground state is in some doubt; see the notes after the results.", "values": {"band_gap_eV": 0.0, "sizes_of_the_largest_moments_within_atomic_spheres_μB": {"Cm": 6.67, "Mn": 2.84, "Cr": 2.2}}, "structure": {"cell": {"a": 3.826, "c": 20.083}, "sites": [["Sr", "2a", 0, 0, 0], ["Sr", "2a", 0, 0, 0.3675], ["Mn", "2a", 0, 0, 0.5863], ["Cr", "2a", 0, 0, 0.7807], ["Cm", "2a", 0, 0, 0.1847], ["O", "2a", 0, 0, 0.4919], ["O", "2a", 0, 0, 0.6808], ["O", "2a", 0, 0, 0.8779], ["O", "4b", 0, 0.5, 0.0926], ["O", "4b", 0, 0.5, 0.2725]], "relaxed_in": "r²SCAN+U (U = 1.7 eV on Mn and 1 eV on Cr)", "starting_structure": "a guess, made by putting other elements into another crystal's structure, with its cell estimated from like compounds, by learned potentials and a fit to DFT's volumes"}, "ground_state": {"method": "r²SCAN+U", "program": "dft", "energy_above_hull_meV_per_atom": 32, "band_gap_eV": 0.0, "band_gap_with_spin_orbit_eV": 0.0, "magnetic_order": "ferrimagnetic", "kind_of_order_is_decided_in_this_method": false}, "notes_on_the_results": {"notes": ["Neither spin has a gap at the Fermi level in HSE06.", "The remaining notes are on the crystal's structure and ground state.", "The magnetic order is undecided, since the lowest states are too close to rank with confidence.", "The Mn ions lie on a symmetry axis and, by a rough count from the net moment, may have their d level partly filled, and no run started from a Jahn–Teller distortion that alternates from ion to ion. So r²SCAN+U could have missed a gap that needs such a distortion, or an order of the orbitals or charges.", "The crystal comes out as a metal with its U, which suits insulators: a U favours moments, and an order of charges or orbitals that would open a gap can be missed."]}, "run_times": {"this_property": ["HSE06 single point with band energies, 4 runs (12 atoms, 147 k-points, bands at 5 k-points, spin-polarised): 4.1 to 11 min each on 16 vCPUs, summing to 27 min.", "PBEsol+U single point, 7 runs (12 atoms, 25 k-points, spin-polarised): 12 to 21 s each on 4 vCPUs (Intel Xeon), summing to 1.9 min.", "PBEsol+U search for the lowest filling of the orbitals (12 atoms, 25 k-points, spin-polarised, light settings): 84 s on 4 vCPUs (Intel Xeon).", "Together these used 7.3 vCPU-hours."]}}